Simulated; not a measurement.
{"formula": "Ag2V4O11", "space_group": "C2/m", "property": "point defect", "of": {"defect": "O vacancy", "site": ["O", "4i", 0.1782, 0, 0.0172]}, "method": {"name": "DD-RSH-CAM supercell at one k-point, with the atoms held where r²SCAN left them after a search in PBEsol, and corrected for its size", "program": "Our DFT code for the hybrid's energies, with VASP 6.6.1 for the search and the defect's orbitals, our DFT code for the band gap and the permittivities, and pydefect 0.10.1 for the correction", "known_error": "Seven anion vacancies' levels were 0.2 eV from measured ones on average. Those checks against measurement, and any on this hybrid's levels in the notes, took its energies from VASP, and weren't repeated with our DFT code's, which are used here."}, "notes": ["The remaining notes are on the crystal's structure and ground state.", "r²SCAN puts Cu's and Ag's filled d levels too high, so such a compound's gap is typically 0.8 to 1.5 eV too narrow, and can close."], "caution": "Some of these results are doubtful; see the notes after them.", "values": {"host_band_gap_eV": 2.82, "stable_charges": [2, 1, 0], "further_charges_may_be_stable": true, "transition_levels": [{"charges": "+2/+1", "above_valence_band_eV": 0.73, "below_conduction_band_eV": 2.09}, {"charges": "+1/0", "above_valence_band_eV": null, "below_conduction_band_eV": null}]}, "structure": {"cell": {"a": 15.271, "b": 3.542, "c": 9.449, "beta": 127.24}, "sites": [["Ag", "4i", 0.1172, 0, 0.7261], ["V", "4i", 0.1461, 0, 0.15], ["V", "4i", 0.3663, 0, 0.5776], ["O", "2a", 0, 0, 0], ["O", "4i", 0.1652, 0, 0.4092], ["O", "4i", 0.1782, 0, 0.0172], ["O", "4i", 0.3187, 0, 0.3584], ["O", "4i", 0.3465, 0, 0.7819], ["O", "4i", 0.5005, 0, 0.3119]], "relaxed_in": "r²SCAN", "starting_structure": "a measured one from the Crystallography Open Database"}, "ground_state": {"method": "r²SCAN", "program": "our DFT code", "energy_above_hull_meV_per_atom": 4, "magnetic_order": "none"}, "notes_on_the_results": {"notes": ["Charges from +2 to 0 were calculated, in a supercell of 102 atoms whose images lie 10.1 Å apart. There, at one mean-value k-point, away from Γ, VASP relaxed nine defect structures with PBEsol, and then, with r²SCAN, the best at each charge that the defect held. A relaxation stops, often at its first step in the second functional, once it is predicted to gain under 4 meV more in the first or 8 meV in the second, and that gain is counted. One that runs out of steps may have up to 50 meV left. The size correction (after Kumagai and Oba) uses a static permittivity of 10 to 51 by axis. Of three sites it is on the one that is lowest at a charge of +2, by 0.05 and 1.39 eV in PBEsol. Its other charges were started only there, and on another site its levels may differ. Of the six sites that O has, only three were calculated.", "VASP then ran DD-RSH-CAM on three of the defect's structures and on the perfect cell, with the atoms held. Those are the states that were stable in r²SCAN or might become so, and the hybrid hasn't tested any other charge. The valence-band top is the perfect cell's highest level, moved by r²SCAN's step from its k-point to the true top, and the gap of 2.8 eV is DD-RSH-CAM's by our DFT code. DD-RSH-CAM's share of exact exchange falls from 100% at short range to 16% at long range, which is the inverse of the crystal's electronic permittivity, and is half way between at 0.3 Å. Where a band edge is made of d levels whose shell isn't full, DD-RSH-CAM's gap can be far too wide: by 1 to 3 eV in the monoxides from MnO to NiO (Liu et al., 2020, J. Phys.: Condens. Matter 32, 015502). In our tests it is 0.7 eV too wide in TiO₂, whose shell is empty, and in LiCoO₂, whose cobalt has no moment, it is 6.5 eV where HSE06 gives 4.2. Our DFT code then ran each of VASP's DD-RSH-CAM supercells again, with its own PAW files, starting from VASP's spins, and sought no other spin. The hybrid's energies and forces, the potentials for its size corrections and the perfect cell's levels are all our DFT code's. VASP's runs give only the shapes and heights of the defect's orbitals, which decide whether a state counts, and the atoms' shares of the spin.", "As the Fermi level rises through the gap, the defect's charge goes from +2 to +1, then 0. (+2/+1) lies 0.73 eV above the valence-band top and 2.09 eV below the conduction-band bottom. (+1/0) isn't settled: at a charge of 0, a further electron may well be held like the one before it, but this method can't show by how much. It isn't known whether the defect can turn negative.", "Counting from the valence-band top, the study from r²SCAN's energies, in HSE06's gap of 1.9 eV, has (+2/+1) at 1.49 eV; (+1/0) not settled. That puts (+2/+1) 0.41 eV below HSE06's conduction-band bottom. That study's energy at a charge of +1 isn't plain r²SCAN's, whose self-interaction tends to spread a carrier. The trapped electron's energy is taken from its orbital, as calculated in the same structure without that carrier.", "At a charge of +2, its nearest V (at first 1.60 Å away) moves about 0.4 Å outwards. At a charge of +1, with one unpaired electron and 74% of the atoms' spin on one V, its nearest V (at first 1.60 Å away) moves about 0.35 Å outwards.", "At a charge of +2, DD-RSH-CAM leaves a force of 2.6 eV/Å, net of any in the perfect cell, on an atom, so that state might gain up to some tenths of an eV by relaxing. With self-interaction taken out, the study in r²SCAN traps an electron 0.41 eV from the conduction-band bottom, at a charge of +1. Methods can differ by half an eV or more on such a carrier, even on one structure."]}, "run_times": {"this_property": ["Our DFT code, r²SCAN DFPT permittivity and Born charges with their ground state (17 atoms, 120 k-points, further k-points of its own for the field's response): 30 s on 16 vCPUs (AMD EPYC).", "Our DFT code, RPA@r²SCAN dielectric matrix at one q-point with its ground state (17 atoms, 3 k-points, 849 empty bands, 150 eV screening cutoff): 18 s on 16 vCPUs (AMD EPYC).", "Our DFT code, DD-RSH-CAM single point (17 atoms, 81 k-points): 2.1 min on 16 vCPUs (AMD EPYC).", "Our DFT code, DD-RSH-CAM's screened stand-in single point with band energies (17 atoms, 81 k-points, bands at 8 k-points): 4.7 min on 16 vCPUs (AMD EPYC).", "Our DFT code, r²SCAN single point (17 atoms, 48 k-points): 9 s on 4 vCPUs (AMD EPYC).", "Our DFT code, HSE06 single point with band energies (17 atoms, 81 k-points, bands at 8 k-points): 3.9 min on 16 vCPUs (AMD EPYC).", "Our DFT code, r²SCAN single point with band energies (17 atoms, 108 k-points, bands at 4 k-points): 21 s on 4 vCPUs (AMD EPYC).", "Our DFT code, r²SCAN DFPT Γ-point phonons, permittivity and Born charges with their ground state (17 atoms, 120 k-points, further k-points of its own for the field's response): 73 s on 16 vCPUs (AMD EPYC).", "pydefect, finite-size charge corrections, 18 runs: 2 to 5 s each on 4 vCPUs, summing to 55 s.", "Our DFT code, DD-RSH-CAM single point of a supercell, 4 runs (1 k-point): from 4.5 min (101 atoms) to 14 min (102 atoms) on 4 vCPUs (Intel Xeon), summing to 44 min.", "Its runs, timed or not, include those on the perfect crystal, and the semilocal search for the defect's structures."]}}